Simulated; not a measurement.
{"formula": "K2GaB5O10·4H2O", "space_group": "C222_1", "property": "Bader charges", "method": {"name": "r²SCAN, with Bader's analysis of the density", "program": "our DFT code", "known_error": "In our tests on over 100 crystals, our DFT code's and VASP's mean charges of an element differed by 0.01 e in the median, and by about 0.3 e at most, in perchlorates, where our DFT code's match a calculation with all the electrons."}, "notes": ["Sites are numbered by element in the order of the structure's list, and are given only where an element's atoms differ by 0.05 e or more.", "A Bader charge is not an oxidation state: in a salt it's usually smaller, and in an alloy it also counts how the atoms share the space.", "Our own script averages the atoms' charges, and gives any maximum of the density on a bond between two like atoms of a non-metal or metalloid to those atoms.", "The remaining notes are on the crystal's structure and ground state.", "The gap in r²SCAN is typically 20 to 30% too narrow, by our tests."], "caution": "The crystal's structure or ground state is in some doubt; see the notes after the results.", "values": {"mean_charges_e": {"K": 0.9, "Ga": 2.01, "H": 0.6, "B": 2.42, "O": -1.48}, "charges_of_unlike_sites_e": {"O1": -1.24, "O2": -1.22, "O3": -1.51, "O4": -1.62, "O5": -1.22, "O6": -1.52, "O7": -1.65, "O8": -1.64}, "mean_basin_volumes_Å3": {"K": 20.4, "Ga": 8.6, "H": 2.4, "B": 1.6, "O": 17.7}}, "structure": {"cell": {"a": 10.055, "b": 9.466, "c": 13.74}, "sites": [["K", "8c", 0.2284, 0.1633, 0.3908], ["Ga", "4b", 0, 0.8777, 0.25], ["H", "8c", -0.012, 0.0621, 0.5363], ["H", "8c", 0.0434, 0.4049, 0.2031], ["H", "8c", 0.055, 0.3721, 0.0417], ["H", "8c", 0.159, 0.2992, 0.1097], ["B", "4a", 0.314, 0, 0], ["B", "8c", 0.0949, 0.3199, 0.6155], ["B", "8c", 0.2261, 0.0265, 0.1696], ["O", "4a", 0.9534, 0, 0], ["O", "4b", 0, 0.3442, 0.25], ["O", "8c", -0.0008, 0.2257, 0.6372], ["O", "8c", 0.0988, 0.3795, 0.5249], ["O", "8c", 0.14, 0.386, 0.0756], ["O", "8c", 0.147, 0.0096, 0.7556], ["O", "8c", 0.1901, 0.3566, 0.6848], ["O", "8c", 0.2307, 0.0414, 0.9177]], "relaxed_in": "r²SCAN", "starting_structure": "a measured one from the Crystallography Open Database"}, "ground_state": {"method": "r²SCAN", "program": "our DFT code", "energy_above_hull_meV_per_atom": 20, "magnetic_order": "none"}, "notes_on_the_results": {"notes": ["The remaining notes are on the crystal's structure and ground state.", "The crystal's relaxation moved far from the starting structure.", "Its cell's b ends 9% shorter than in the measured structure from which it began, which is beyond the usual error."]}, "run_times": {"this_property": ["Our DFT code, r²SCAN single point with Bader charges (60 atoms, 64 k-points): 46 s on 16 vCPUs (AMD EPYC)."]}}